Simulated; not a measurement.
{"formula": "In4Te3Se", "space_group": "Pmn2_1", "property": "refractive index and optical absorption", "method": {"name": "r²SCAN+rVV10 by independent particles, moved to HSE06's gap, without excitons, local fields, phonons or spin–orbit coupling", "program": "dft", "known_error": "In our tests on 54 crystals with direct gaps over 1.2 eV, it missed the refractive index measured below the gap by 3% on average, while Abbe numbers were about a quarter too high, and absorption near the edge was often only half the measured."}, "notes": ["Local fields would lower the index and the absorption most for light polarised perpendicular to its layers. In our tests on four layered semiconductors, that index less the one within the layers was 0.2 to 0.6 too high, so a large birefringence may be half the real one, and a small one many times too small or of the wrong sign. If p, d or f levels of Te form a band edge, spin–orbit coupling mixes them, which can brighten a weak or forbidden transition, though not one that parity forbids, and can shrink the spread between polarisations.", "Coordinates of k are in the reciprocal axes of the conventional cell."], "caution": "The crystal's structure or ground state is in some doubt; see the notes after the results.", "structure": {"cell": {"a": 8.678, "b": 9.759, "c": 6.907}, "sites": [["In", "2a", 0, 0.1079, 0], ["In", "2a", 0, 0.8404, 0.4834], ["In", "4b", 0.1947, 0.3444, 0.4261], ["Te", "2a", 0, 0.8322, 0.8921], ["Te", "4b", 0.2295, 0.2966, 0.8866], ["Se", "2a", 0, 0.0951, 0.3802]], "relaxed_in": "r²SCAN+rVV10", "starting_structure": "a calculated one from the Alexandria database"}, "values": {"refractive_index_at_long_wavelengths": 3.2, "electronic_permittivity": 10.2, "refractive_index_at_589_nm": 3.75, "refractive_index_at_589_nm_by_polarisation": {"along a": 3.38, "along b": 4.37, "along c": 3.5}, "birefringence_at_long_wavelengths": 0.374, "birefringence_at_589_nm": 0.995, "abbe_number": null, "onset_of_direct_absorption_at_1_per_μm_eV": 1.11, "onset_above_band_gap_eV": 0.64, "onset_of_direct_absorption_at_10_per_μm_eV": 1.65, "direct_absorption_at_589_nm_per_μm": 19, "efficiency_of_an_ideal_solar_cell_0.5_μm_thick_by_direct_absorption_percent": 9.1}, "ground_state": {"method": "r²SCAN+rVV10", "program": "dft", "energy_above_hull_meV_per_atom": 150, "magnetic_order": "none"}, "notes_on_the_results": {"notes": ["Every transition is moved up by 0.32 eV, which makes the least direct gap 0.77 eV, as in HSE06. The band gap in HSE06 is 0.47 eV, and without phonons nothing is absorbed between the two.", "The transition across r²SCAN+rVV10's least direct gap, at a point near k = (0, 0.18, 0), is weak: its Kane energy 2|p|²/m is 0.09 eV, as a mean over polarisations (0.28 along a, 0.00 along b and 0.00 along c). The first transition at that point whose mean Kane energy is 1 eV or more lies 1.85 eV higher.", "Direct absorption that is under 1 per μm, but can still matter in a thick piece, begins at the least direct gap of 0.77 eV.", "Some polarisation reaches 1 per μm at 0.83 eV, and at 1.54 eV all of them do, a spread of 0.71 eV. By axis, it is first reached at 0.83 eV along a, 1.35 eV along b and 1.54 eV along c.", "Up to 8 eV, the mean ε₂, smoothed by 0.1 eV, has a peak of 13 at 3.4 eV.", "Light of 589 nm lies above the direct gap, so the index there is the real part of a complex one, which we haven't tested and which can change fast with the wavelength. The mean index doesn't rise from 656 nm to 486, where it is 3.58 and 3.44, so it has no Abbe number.", "Sunlight (AM1.5G) offers 66.8 mA/cm² above the band gap of 0.47 eV, of which a film 500 nm thick on a mirror, with no reflection at its front, absorbs 47.6 by direct transitions. With only the radiative loss of a perfect absorber with that gap, a film's efficiency would be 9.1%. With so indirect a gap a real film also absorbs with a phonon's help, as silicon does, and could be far more efficient.", "The onsets share the error of HSE06's gap. In our tests on 27 semiconductors to which it gave under 1 eV, HSE06 missed the measured gap by 0.2 eV on average.", "The remaining notes are on the crystal's structure and ground state.", "In r²SCAN+rVV10, a gap as narrow as this crystal's is often half the real one, or less."]}, "run_times": {"this_property": ["HSE06 single point with band energies, 3 runs (16 atoms, 36 k-points): from 40 s (bands at 5 k-points) to 71 s (bands at 12 k-points) on 32 vCPUs (AMD EPYC), summing to 3.0 min.", "r²SCAN+rVV10 single point with independent-particle optics (16 atoms, 60 k-points, 215 bands, k·p interpolation between the k-points): 2.3 min on 4 vCPUs (AMD EPYC).", "r²SCAN+rVV10 single point with independent-particle optics (16 atoms, 60 k-points, 1 k-point for the optics, 22 empty bands): 36 s on 16 vCPUs (AMD EPYC).", "Together these used 1.9 vCPU-hours."]}}